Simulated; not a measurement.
{"material": "amorphous Ga₀.₉Sr₀.₁O₁.₄₅ on 4H-SiC", "family": "amorphous insulators on GaN and silicon carbide", "design": {"channel": "4H-SiC", "host": "Ga", "guest": "Sr", "share": 0.1, "nitrogen": 0}, "what": "one periodic stack of amorphous Ga₀.₉Sr₀.₁O₁.₄₅ and 4H-SiC(0001), with two interfaces", "formula": "Ga42Sr5C120H24O80Si120", "method": "Quenched from the melt with the learned potential PET-MAD, and partly relaxed in r²SCAN with the channel's inner planes held. The barriers use this stack's line-up, HSE06 edges for the channel, and dielectric-dependent PBE0 edges for the vibrating glass. The channel is two mirrored halves, whose backs are capped with hydrogen and face each other across a gap.", "check_against_measurements": {"summary": "Barriers for holes were compared with 18 photoemission values from three groups, mostly of simple oxides on GaN. A change of insulator within one group's values was 0.63 eV off, against 1.03 eV for predicting no change, but among the metal oxides alone it was hardly better than predicting no change. Barriers for electrons failed the same check (1.6 eV off, no better than no change), and oxynitrides, the interface's own dipole and the other properties are unchecked.", "properties": {"barrier for holes": {"bar": "missed, with an error in a change of 0.63 eV, where 0.5 was allowed and predicting no change gives 1.03", "least_change_taken_as_resolved": "0.65 eV"}}, "failed": {"barrier for electrons": "an error in a change of 1.63 eV, against a bar of 0.50 and 1.60 for predicting no change"}}, "known_limit": "Against 12 measured cases on GaN and SiC, ten of this method's conduction edges were within about 0.8 eV, as often high as low. MgO's was about 3 eV too low, and that of an oxide of Al and Ti 1.5 eV too high. So a change in the barrier for electrons between insulators was no better than predicting none.", "caveats": ["By our own rule, a cell is partly crystallised if its cations' strongest Bragg peak is over half a perfect crystal's. Glassy ones have 0.15 to 0.4 of it, and some lie between.", "The hybrid's gaps of these glasses can miss those of real films by about 2 eV either way. Silica's is 9.9 eV against a measured 8.9 (Afanas'ev and Stesmans, 2000), and MgO's barriers on GaN are 2.3 eV for holes and 0.1 for electrons, against a measured 1.2 and 2.8 (Supardan and colleagues, 2019)."], "quench_ps": 13.8, "partly_crystallised": false, "strongest_bragg_peak_of_the_cations": 0.345, "barriers_ev": {"electrons": -0.309, "holes": 2.058}, "r2scan_gap_at_one_k_point_ev": 1.746, "largest_force_left_ev_angstrom": 0.056, "structure_from_learned_potential": {"lattice_angstrom": [[9.228, 5.328, 0.0], [-9.228, 5.328, 0.0], [0.0, 0.0, 45.649]], "sites_fractional": [["Si", 0.9968, 0.4988, 0.5991], ["Si", 0.1652, 0.8332, 0.5994], ["Si", 0.9968, 0.0014, 0.6001], ["Si", 0.1655, 0.3334, 0.5995], ["Si", 0.3302, 0.6659, 0.5991], ["Si", 0.3312, 0.1657, 0.5987], ["Si", 0.4951, 0.4993, 0.6008], ["Si", 0.6633, 0.8355, 0.6006], ["Si", 0.4958, 0.9988, 0.5999], ["Si", 0.6632, 0.3356, 0.6001], ["Si", 0.8311, 0.6641, 0.6014], ["Si", 0.8343, 0.1681, 0.6004], ["C", 0.1637, 0.6659, 0.5861], ["C", 0.3314, 0.9999, 0.5856], ["C", 0.1645, 0.1665, 0.5862], ["C", 0.331, 0.5, 0.5862], ["C", 0.4971, 0.8329, 0.5862], ["C", 0.4971, 0.3342, 0.5862], ["C", 0.6638, 0.667, 0.5879], ["C", 0.8305, 1.0, 0.5864], ["C", 0.6653, 0.1673, 0.5876], ["C", 0.831, 0.4989, 0.586], ["C", 0.9975, 0.8339, 0.5873], ["C", 0.9992, 0.3334, 0.5862], ["Si", 0.166, 0.6665, 0.5449], ["Si", 0.333, 0.9999, 0.5447], ["Si", 0.1661, 0.1665, 0.5449], ["Si", 0.3331, 0.4999, 0.5449], ["Si", 0.4996, 0.8333, 0.545], ["Si", 0.4997, 0.3338, 0.545], ["Si", 0.6662, 0.6667, 0.5459], ["Si", 0.8327, 0.9998, 0.5452], ["Si", 0.6666, 0.1669, 0.5456], ["Si", 0.8328, 0.4998, 0.5451], ["Si", 0.9993, 0.8334, 0.5456], ["Si", 0.9998, 0.3332, 0.545], ["C", 0.1667, 0.5, 0.5315], ["C", 0.3333, 0.8333, 0.5315], ["C", 0.1667, 1.0, 0.5315], ["C", 0.3333, 0.3333, 0.5315], ["C", 0.5, 0.6667, 0.5315], ["C", 0.5, 0.1667, 0.5315], ["C", 0.6667, 0.5, 0.5315], ["C", 0.8333, 0.8333, 0.5315], ["C", 0.6667, 1.0, 0.5315], ["C", 0.8333, 0.3333, 0.5315], ["C", 0.0, 0.6667, 0.5315], ["C", 0.0, 0.1667, 0.5315], ["Si", 0.1667, 0.5, 0.49], ["Si", 0.3333, 0.8333, 0.49], ["Si", 0.1667, 1.0, 0.49], ["Si", 0.3333, 0.3333, 0.49], ["Si", 0.5, 0.6667, 0.49], ["Si", 0.5, 0.1667, 0.49], ["Si", 0.6667, 0.5, 0.49], ["Si", 0.8333, 0.8333, 0.49], ["Si", 0.6667, 1.0, 0.49], ["Si", 0.8333, 0.3333, 0.49], ["Si", 0.0, 0.6667, 0.49], ["Si", 0.0, 0.1667, 0.49], ["C", 0.1667, 0.6667, 0.4762], ["C", 0.3333, 0.0, 0.4762], ["C", 0.1667, 0.1667, 0.4762], ["C", 0.3333, 0.5, 0.4762], ["C", 0.5, 0.8333, 0.4762], ["C", 0.5, 0.3333, 0.4762], ["C", 0.6667, 0.6667, 0.4762], ["C", 0.8333, 0.0, 0.4762], ["C", 0.6667, 0.1667, 0.4762], ["C", 0.8333, 0.5, 0.4762], ["C", 0.0, 0.8333, 0.4762], ["C", 0.0, 0.3333, 0.4762], ["Si", 0.1667, 0.6667, 0.4348], ["Si", 0.3333, 0.0, 0.4348], ["Si", 0.1667, 0.1667, 0.4348], ["Si", 0.3333, 0.5, 0.4348], ["Si", 0.5, 0.8333, 0.4348], ["Si", 0.5, 0.3333, 0.4348], ["Si", 0.6667, 0.6667, 0.4348], ["Si", 0.8333, 0.0, 0.4348], ["Si", 0.6667, 0.1667, 0.4348], ["Si", 0.8333, 0.5, 0.4348], ["Si", 0.0, 0.8333, 0.4348], ["Si", 0.0, 0.3333, 0.4348], ["C", 1.0, 0.5, 0.4212], ["C", 0.1667, 0.8333, 0.4212], ["C", 0.0, 0.0, 0.4212], ["C", 0.1667, 0.3333, 0.4212], ["C", 0.3333, 0.6667, 0.4212], ["C", 0.3333, 0.1667, 0.4212], ["C", 0.5, 0.5, 0.4212], ["C", 0.6667, 0.8333, 0.4212], ["C", 0.5, 1.0, 0.4212], ["C", 0.6667, 0.3333, 0.4212], ["C", 0.8333, 0.6667, 0.4212], ["C", 0.8333, 0.1667, 0.4212], ["Si", 1.0, 0.5, 0.3797], ["Si", 0.1667, 0.8333, 0.3797], ["Si", 0.0, 0.0, 0.3797], ["Si", 0.1667, 0.3333, 0.3797], ["Si", 0.3333, 0.6667, 0.3797], ["Si", 0.3333, 0.1667, 0.3797], ["Si", 0.5, 0.5, 0.3797], ["Si", 0.6667, 0.8333, 0.3797], ["Si", 0.5, 1.0, 0.3797], ["Si", 0.6667, 0.3333, 0.3797], ["Si", 0.8333, 0.6667, 0.3797], ["Si", 0.8333, 0.1667, 0.3797], ["C", 0.1667, 0.6667, 0.3659], ["C", 0.3333, 0.0, 0.3659], ["C", 0.1667, 0.1667, 0.3659], ["C", 0.3333, 0.5, 0.3659], ["C", 0.5, 0.8333, 0.3659], ["C", 0.5, 0.3333, 0.3659], ["C", 0.6667, 0.6667, 0.3659], ["C", 0.8333, 0.0, 0.3659], ["C", 0.6667, 0.1667, 0.3659], ["C", 0.8333, 0.5, 0.3659], ["C", 0.0, 0.8333, 0.3659], ["C", 0.0, 0.3333, 0.3659], ["H", 0.1667, 0.6667, 0.3424], ["H", 0.3333, 0.0, 0.3424], ["H", 0.1667, 0.1667, 0.3424], ["H", 0.3333, 0.5, 0.3424], ["H", 0.5, 0.8333, 0.3424], ["H", 0.5, 0.3333, 0.3424], ["H", 0.6667, 0.6667, 0.3424], ["H", 0.8333, 0.0, 0.3424], ["H", 0.6667, 0.1667, 0.3424], ["H", 0.8333, 0.5, 0.3424], ["H", 0.0, 0.8333, 0.3424], ["H", 0.0, 0.3333, 0.3424], ["Si", 0.0007, 0.5014, 0.9982], ["Si", 0.171, 0.8416, 0.9983], ["Si", 0.0001, 0.003, 0.0019], ["Si", 0.1666, 0.3334, 0.0005], ["Si", 0.3318, 0.6656, 0.9994], ["Si", 0.3396, 0.172, 0.9995], ["Si", 0.4992, 0.5022, 0.0008], ["Si", 0.6683, 0.8362, 0.0009], ["Si", 0.5045, 0.9998, 0.9986], ["Si", 0.6676, 0.3372, 0.9989], ["Si", 0.8331, 0.6715, 0.9984], ["Si", 0.8367, 0.1706, 0.9993], ["C", 0.1662, 0.6707, 0.0122], ["C", 0.3385, 0.0044, 0.0128], ["C", 0.1702, 0.1677, 0.0138], ["C", 0.3328, 0.5006, 0.0142], ["C", 0.5, 0.8328, 0.0137], ["C", 0.5019, 0.3366, 0.0138], ["C", 0.6675, 0.6688, 0.0136], ["C", 0.8345, 0.0041, 0.0144], ["C", 0.6693, 0.1696, 0.0127], ["C", 0.8352, 0.5045, 0.0122], ["C", 0.0012, 0.8354, 0.0134], ["C", 0.0005, 0.3359, 0.0136], ["Si", 0.1663, 0.6675, 0.0543], ["Si", 0.3344, 0.0007, 0.0546], ["Si", 0.1677, 0.1669, 0.0553], ["Si", 0.3332, 0.5003, 0.0552], ["Si", 0.4997, 0.8331, 0.0549], ["Si", 0.5001, 0.3335, 0.0551], ["Si", 0.6669, 0.6669, 0.0551], ["Si", 0.8334, 0.0011, 0.0555], ["Si", 0.6672, 0.1672, 0.0545], ["Si", 0.8339, 0.501, 0.0543], ["Si", 0.0002, 0.833, 0.0549], ["Si", 0.9997, 0.3339, 0.055], ["C", 0.1667, 0.5, 0.0688], ["C", 0.3333, 0.8333, 0.0688], ["C", 0.1667, 1.0, 0.0688], ["C", 0.3333, 0.3333, 0.0688], ["C", 0.5, 0.6667, 0.0688], ["C", 0.5, 0.1667, 0.0688], ["C", 0.6667, 0.5, 0.0688], ["C", 0.8333, 0.8333, 0.0688], ["C", 0.6667, 1.0, 0.0688], ["C", 0.8333, 0.3333, 0.0688], ["C", 0.0, 0.6667, 0.0688], ["C", 0.0, 0.1667, 0.0688], ["Si", 0.1667, 0.5, 0.1103], ["Si", 0.3333, 0.8333, 0.1103], ["Si", 0.1667, 1.0, 0.1103], ["Si", 0.3333, 0.3333, 0.1103], ["Si", 0.5, 0.6667, 0.1103], ["Si", 0.5, 0.1667, 0.1103], ["Si", 0.6667, 0.5, 0.1103], ["Si", 0.8333, 0.8333, 0.1103], ["Si", 0.6667, 1.0, 0.1103], ["Si", 0.8333, 0.3333, 0.1103], ["Si", 0.0, 0.6667, 0.1103], ["Si", 0.0, 0.1667, 0.1103], ["C", 0.1667, 0.6667, 0.1241], ["C", 0.3333, 0.0, 0.1241], ["C", 0.1667, 0.1667, 0.1241], ["C", 0.3333, 0.5, 0.1241], ["C", 0.5, 0.8333, 0.1241], ["C", 0.5, 0.3333, 0.1241], ["C", 0.6667, 0.6667, 0.1241], ["C", 0.8333, 0.0, 0.1241], ["C", 0.6667, 0.1667, 0.1241], ["C", 0.8333, 0.5, 0.1241], ["C", 0.0, 0.8333, 0.1241], ["C", 0.0, 0.3333, 0.1241], ["Si", 0.1667, 0.6667, 0.1655], ["Si", 0.3333, 0.0, 0.1655], ["Si", 0.1667, 0.1667, 0.1655], ["Si", 0.3333, 0.5, 0.1655], ["Si", 0.5, 0.8333, 0.1655], ["Si", 0.5, 0.3333, 0.1655], ["Si", 0.6667, 0.6667, 0.1655], ["Si", 0.8333, 0.0, 0.1655], ["Si", 0.6667, 0.1667, 0.1655], ["Si", 0.8333, 0.5, 0.1655], ["Si", 0.0, 0.8333, 0.1655], ["Si", 0.0, 0.3333, 0.1655], ["C", 1.0, 0.5, 0.1791], ["C", 0.1667, 0.8333, 0.1791], ["C", 0.0, 0.0, 0.1791], ["C", 0.1667, 0.3333, 0.1791], ["C", 0.3333, 0.6667, 0.1791], ["C", 0.3333, 0.1667, 0.1791], ["C", 0.5, 0.5, 0.1791], ["C", 0.6667, 0.8333, 0.1791], ["C", 0.5, 1.0, 0.1791], ["C", 0.6667, 0.3333, 0.1791], ["C", 0.8333, 0.6667, 0.1791], ["C", 0.8333, 0.1667, 0.1791], ["Si", 1.0, 0.5, 0.2206], ["Si", 0.1667, 0.8333, 0.2206], ["Si", 0.0, 0.0, 0.2206], ["Si", 0.1667, 0.3333, 0.2206], ["Si", 0.3333, 0.6667, 0.2206], ["Si", 0.3333, 0.1667, 0.2206], ["Si", 0.5, 0.5, 0.2206], ["Si", 0.6667, 0.8333, 0.2206], ["Si", 0.5, 1.0, 0.2206], ["Si", 0.6667, 0.3333, 0.2206], ["Si", 0.8333, 0.6667, 0.2206], ["Si", 0.8333, 0.1667, 0.2206], ["C", 0.1667, 0.6667, 0.2344], ["C", 0.3333, 0.0, 0.2344], ["C", 0.1667, 0.1667, 0.2344], ["C", 0.3333, 0.5, 0.2344], ["C", 0.5, 0.8333, 0.2344], ["C", 0.5, 0.3333, 0.2344], ["C", 0.6667, 0.6667, 0.2344], ["C", 0.8333, 0.0, 0.2344], ["C", 0.6667, 0.1667, 0.2344], ["C", 0.8333, 0.5, 0.2344], ["C", 0.0, 0.8333, 0.2344], ["C", 0.0, 0.3333, 0.2344], ["H", 0.1667, 0.6667, 0.2579], ["H", 0.3333, 0.0, 0.2579], ["H", 0.1667, 0.1667, 0.2579], ["H", 0.3333, 0.5, 0.2579], ["H", 0.5, 0.8333, 0.2579], ["H", 0.5, 0.3333, 0.2579], ["H", 0.6667, 0.6667, 0.2579], ["H", 0.8333, 0.0, 0.2579], ["H", 0.6667, 0.1667, 0.2579], ["H", 0.8333, 0.5, 0.2579], ["H", 0.0, 0.8333, 0.2579], ["H", 0.0, 0.3333, 0.2579], ["Ga", 0.329, 0.995, 0.6603], ["O", 0.1808, 0.4359, 0.9169], ["O", 0.1717, 0.0146, 0.6794], ["Ga", 0.6798, 0.0022, 0.9426], ["O", 0.9286, 0.0062, 0.742], ["O", 0.3928, 0.546, 0.7478], ["O", 0.3483, 0.3052, 0.7943], ["O", 0.4803, 0.9875, 0.6356], ["O", 0.6236, 0.201, 0.8569], ["Ga", 0.1655, 0.67, 0.6605], ["O", 0.1578, 0.1341, 0.9127], ["O", 0.5276, 0.6649, 0.8015], ["Ga", 0.5519, 0.4539, 0.8812], ["Ga", 0.5446, 0.8325, 0.8226], ["Ga", 0.7828, 0.2863, 0.756], ["Ga", 0.6222, 0.7885, 0.8913], ["O", 0.8332, 0.1356, 0.8526], ["O", 0.4736, 0.4846, 0.6368], ["O", 0.7639, 0.8469, 0.8267], ["Ga", 0.7454, 0.6775, 0.8411], ["Ga", 0.3361, 0.3579, 0.7566], ["Sr", 0.0391, 0.5932, 0.7313], ["Ga", 0.9791, 0.335, 0.664], ["O", 0.6268, 0.0058, 0.802], ["O", 0.3472, 0.0723, 0.8236], ["O", 0.6597, 0.3449, 0.9636], ["Ga", 0.5003, 0.8452, 0.6624], ["O", 0.2694, 0.0256, 0.7361], ["O", 0.1782, 0.8318, 0.6352], ["O", 0.8292, 0.6856, 0.9623], ["O", 0.3747, 0.2794, 0.8674], ["O", 0.2949, 0.7282, 0.748], ["O", 0.9972, 0.4966, 0.6355], ["Ga", 0.3719, 0.5485, 0.9387], ["O", 0.9988, 0.0038, 0.9654], ["O", 0.168, 0.3318, 0.636], ["O", 0.7938, 0.4552, 0.7443], ["Sr", 0.8903, 0.5687, 0.9215], ["O", 0.9115, 0.3323, 0.9047], ["Ga", 0.113, 0.9785, 0.8883], ["O", 0.3521, 0.7897, 0.81], ["O", 0.4906, 0.4955, 0.9646], ["O", 0.9947, 0.019, 0.6362], ["O", 0.1824, 0.8688, 0.9625], ["O", 0.8433, 0.1701, 0.9621], ["O", 0.7807, 0.3094, 0.7974], ["O", 0.6042, 0.8305, 0.7376], ["Ga", 0.9093, 0.0201, 0.8388], ["O", 0.1546, 0.4982, 0.6792], ["Ga", 0.2032, 0.1127, 0.8125], ["Ga", 0.0902, 0.3433, 0.8282], ["Ga", 0.8194, 0.5071, 0.6621], ["O", 0.9916, 0.4327, 0.8409], ["Sr", 0.4178, 0.9956, 0.7733], ["O", 0.8818, 0.6329, 0.8299], ["O", 0.6589, 0.4787, 0.6855], ["O", 0.4215, 0.4301, 0.9138], ["Ga", 0.2473, 0.3115, 0.8947], ["O", 0.3215, 0.6529, 0.9642], ["O", 0.3288, 0.1605, 0.6349], ["O", 0.4737, 0.1655, 0.6831], ["Ga", 0.016, 0.3406, 0.9433], ["Ga", 0.9098, 0.4963, 0.8125], ["O", 0.2872, 0.9782, 0.8828], ["O", 0.3433, 0.1792, 0.9621], ["Ga", 0.5202, 0.3563, 0.9416], ["O", 0.4732, 0.335, 0.735], ["O", 0.6995, 0.6631, 0.882], ["Ga", 0.0046, 0.1901, 0.7267], ["Ga", 0.8217, 0.0037, 0.6616], ["Ga", 0.0018, 0.8361, 0.6879], ["Ga", 0.4131, 0.4737, 0.8172], ["O", 0.7006, 0.6553, 0.7422], ["O", 0.6881, 0.8517, 0.965], ["O", 0.6324, 0.3824, 0.9072], ["O", 0.1914, 0.2307, 0.7329], ["O", 0.9569, 0.3166, 0.7407], ["O", 0.9798, 0.7988, 0.7273], ["Ga", 0.5734, 0.6829, 0.764], ["Ga", 0.1541, 0.1655, 0.6596], ["O", 0.8206, 0.3388, 0.6813], ["O", 0.0515, 0.1661, 0.814], ["O", 0.1138, 0.6509, 0.8878], ["O", 0.0533, 0.981, 0.8513], ["O", 0.3261, 0.3172, 0.6796], ["Sr", 0.1579, 0.7948, 0.8398], ["Ga", 0.7114, 0.1607, 0.8256], ["O", 0.4552, 0.6707, 0.6852], ["O", 0.3285, 0.6617, 0.6354], ["O", 0.7807, 0.9272, 0.9138], ["O", 0.8531, 0.1742, 0.6363], ["Ga", 0.7461, 0.1852, 0.8866], ["O", 0.1578, 0.3253, 0.9652], ["Ga", 0.6581, 0.4775, 0.7264], ["O", 0.6138, 0.047, 0.9094], ["Ga", 0.4134, 0.7039, 0.7228], ["O", 0.0001, 0.6616, 0.6796], ["O", 0.3269, 0.833, 0.68], ["O", 0.6616, 0.0057, 0.6816], ["Ga", 0.3269, 0.4988, 0.6636], ["O", 0.5317, 0.8219, 0.8613], ["O", 0.2438, 0.4763, 0.8049], ["Ga", 0.2466, 0.636, 0.7864], ["Ga", 0.163, 0.0243, 0.9462], ["Sr", 0.3377, 0.8353, 0.9208], ["O", 0.6288, 0.1459, 0.7357], ["O", 0.8324, 0.6523, 0.6363], ["Ga", 0.5042, 0.3447, 0.6608], ["O", 0.5658, 0.5009, 0.8394], ["O", 0.9946, 0.4863, 0.9622], ["O", 0.1147, 0.9532, 0.7889], ["O", 0.4728, 0.7113, 0.9165], ["Ga", 0.8505, 0.8503, 0.9418], ["Ga", 0.3327, 0.1799, 0.7122], ["Ga", 0.6532, 0.1672, 0.6961], ["O", 0.1833, 0.3804, 0.8639], ["Ga", 0.086, 0.4717, 0.8832], ["O", 0.8398, 0.8642, 0.6851], ["Ga", 0.4216, 0.136, 0.8606], ["Ga", 0.7838, 0.8401, 0.7245], ["O", 0.6601, 0.8563, 0.6365], ["Ga", 0.0837, 0.9613, 0.7507], ["O", 0.6557, 0.3504, 0.6358], ["O", 0.0111, 0.8565, 0.9186], ["O", 0.5169, 0.9897, 0.9634], ["O", 0.0567, 0.5919, 0.7858], ["O", 0.9953, 0.1771, 0.6832]]}, "structure_after_r2scan": {"lattice_angstrom": [[9.228, 5.328, 0.0], [-9.228, 5.328, 0.0], [0.0, 0.0, 45.649]], "sites_fractional": [["Si", 0.9972, 0.4972, 0.5993], ["Si", 0.1655, 0.8314, 0.5997], ["Si", 0.9977, 0.9997, 0.6004], ["Si", 0.166, 0.3318, 0.5996], ["Si", 0.331, 0.6644, 0.5992], ["Si", 0.3319, 0.164, 0.5989], ["Si", 0.4959, 0.4976, 0.6009], ["Si", 0.664, 0.8335, 0.6007], ["Si", 0.4968, 0.997, 0.6], ["Si", 0.6638, 0.3338, 0.6002], ["Si", 0.832, 0.6626, 0.6019], ["Si", 0.8347, 0.1661, 0.6007], ["C", 0.1642, 0.6644, 0.5863], ["C", 0.3319, 0.9983, 0.5859], ["C", 0.1652, 0.1652, 0.5864], ["C", 0.3316, 0.4985, 0.5864], ["C", 0.4978, 0.8314, 0.5863], ["C", 0.4976, 0.3325, 0.5864], ["C", 0.6648, 0.6654, 0.5882], ["C", 0.8313, 0.9984, 0.5867], ["C", 0.6659, 0.1658, 0.5878], ["C", 0.8315, 0.4976, 0.5863], ["C", 0.998, 0.8323, 0.5875], ["C", 0.9997, 0.3321, 0.5864], ["Si", 0.1661, 0.6662, 0.545], ["Si", 0.3331, 0.9996, 0.5449], ["Si", 0.1662, 0.1662, 0.545], ["Si", 0.3332, 0.4997, 0.545], ["Si", 0.4997, 0.8329, 0.5451], ["Si", 0.4998, 0.3335, 0.5451], ["Si", 0.6663, 0.6664, 0.5459], ["Si", 0.8328, 0.9995, 0.5453], ["Si", 0.6667, 0.1666, 0.5456], ["Si", 0.8329, 0.4996, 0.5452], ["Si", 0.9993, 0.833, 0.5456], ["Si", 0.9998, 0.333, 0.5451], ["C", 0.1667, 0.5, 0.5315], ["C", 0.3333, 0.8333, 0.5315], ["C", 0.1667, 1.0, 0.5315], ["C", 0.3333, 0.3333, 0.5315], ["C", 0.5, 0.6667, 0.5315], ["C", 0.5, 0.1667, 0.5315], ["C", 0.6667, 0.5, 0.5315], ["C", 0.8333, 0.8333, 0.5315], ["C", 0.6667, 1.0, 0.5315], ["C", 0.8333, 0.3333, 0.5315], ["C", 0.0, 0.6667, 0.5315], ["C", 0.0, 0.1667, 0.5315], ["Si", 0.1667, 0.5, 0.49], ["Si", 0.3333, 0.8333, 0.49], ["Si", 0.1667, 1.0, 0.49], ["Si", 0.3333, 0.3333, 0.49], ["Si", 0.5, 0.6667, 0.49], ["Si", 0.5, 0.1667, 0.49], ["Si", 0.6667, 0.5, 0.49], ["Si", 0.8333, 0.8333, 0.49], ["Si", 0.6667, 1.0, 0.49], ["Si", 0.8333, 0.3333, 0.49], ["Si", 0.0, 0.6667, 0.49], ["Si", 0.0, 0.1667, 0.49], ["C", 0.1667, 0.6667, 0.4762], ["C", 0.3333, 0.0, 0.4762], ["C", 0.1667, 0.1667, 0.4762], ["C", 0.3333, 0.5, 0.4762], ["C", 0.5, 0.8333, 0.4762], ["C", 0.5, 0.3333, 0.4762], ["C", 0.6667, 0.6667, 0.4762], ["C", 0.8333, 0.0, 0.4762], ["C", 0.6667, 0.1667, 0.4762], ["C", 0.8333, 0.5, 0.4762], ["C", 0.0, 0.8333, 0.4762], ["C", 0.0, 0.3333, 0.4762], ["Si", 0.1667, 0.6667, 0.4348], ["Si", 0.3333, 0.0, 0.4348], ["Si", 0.1667, 0.1667, 0.4348], ["Si", 0.3333, 0.5, 0.4348], ["Si", 0.5, 0.8333, 0.4348], ["Si", 0.5, 0.3333, 0.4348], ["Si", 0.6667, 0.6667, 0.4348], ["Si", 0.8333, 0.0, 0.4348], ["Si", 0.6667, 0.1667, 0.4348], ["Si", 0.8333, 0.5, 0.4348], ["Si", 0.0, 0.8333, 0.4348], ["Si", 0.0, 0.3333, 0.4348], ["C", 1.0, 0.5, 0.4212], ["C", 0.1667, 0.8333, 0.4212], ["C", 0.0, 0.0, 0.4212], ["C", 0.1667, 0.3333, 0.4212], ["C", 0.3333, 0.6667, 0.4212], ["C", 0.3333, 0.1667, 0.4212], ["C", 0.5, 0.5, 0.4212], ["C", 0.6667, 0.8333, 0.4212], ["C", 0.5, 1.0, 0.4212], ["C", 0.6667, 0.3333, 0.4212], ["C", 0.8333, 0.6667, 0.4212], ["C", 0.8333, 0.1667, 0.4212], ["Si", 1.0, 0.5, 0.3797], ["Si", 0.1667, 0.8333, 0.3797], ["Si", 0.0, 0.0, 0.3797], ["Si", 0.1667, 0.3333, 0.3797], ["Si", 0.3333, 0.6667, 0.3797], ["Si", 0.3333, 0.1667, 0.3797], ["Si", 0.5, 0.5, 0.3797], ["Si", 0.6667, 0.8333, 0.3797], ["Si", 0.5, 1.0, 0.3797], ["Si", 0.6667, 0.3333, 0.3797], ["Si", 0.8333, 0.6667, 0.3797], ["Si", 0.8333, 0.1667, 0.3797], ["C", 0.1667, 0.6667, 0.3659], ["C", 0.3333, 0.0, 0.3659], ["C", 0.1667, 0.1667, 0.3659], ["C", 0.3333, 0.5, 0.3659], ["C", 0.5, 0.8333, 0.3659], ["C", 0.5, 0.3333, 0.3659], ["C", 0.6667, 0.6667, 0.3659], ["C", 0.8333, 0.0, 0.3659], ["C", 0.6667, 0.1667, 0.3659], ["C", 0.8333, 0.5, 0.3659], ["C", 0.0, 0.8333, 0.3659], ["C", 0.0, 0.3333, 0.3659], ["H", 0.1667, 0.6667, 0.3424], ["H", 0.3333, 0.0, 0.3424], ["H", 0.1667, 0.1667, 0.3424], ["H", 0.3333, 0.5, 0.3424], ["H", 0.5, 0.8333, 0.3424], ["H", 0.5, 0.3333, 0.3424], ["H", 0.6667, 0.6667, 0.3424], ["H", 0.8333, 0.0, 0.3424], ["H", 0.6667, 0.1667, 0.3424], ["H", 0.8333, 0.5, 0.3424], ["H", 0.0, 0.8333, 0.3424], ["H", 0.0, 0.3333, 0.3424], ["Si", 0.0005, 0.4997, 0.9987], ["Si", 0.1712, 0.84, 0.999], ["Si", 1.0, 0.0016, 0.0022], ["Si", 0.1666, 0.3322, 0.0009], ["Si", 0.3318, 0.6642, 0.9998], ["Si", 0.339, 0.1704, 0.0001], ["Si", 0.499, 0.5007, 0.0011], ["Si", 0.6684, 0.8349, 0.0013], ["Si", 0.5041, 0.9985, 0.999], ["Si", 0.6673, 0.336, 0.9994], ["Si", 0.8332, 0.6699, 0.999], ["Si", 0.8361, 0.169, 0.9998], ["C", 0.1663, 0.6692, 0.0124], ["C", 0.3387, 0.0033, 0.0132], ["C", 0.1698, 0.1666, 0.014], ["C", 0.3328, 0.4994, 0.0144], ["C", 0.4998, 0.8315, 0.0139], ["C", 0.5017, 0.3354, 0.0141], ["C", 0.6671, 0.6673, 0.0138], ["C", 0.8345, 0.0029, 0.0146], ["C", 0.6689, 0.1687, 0.0128], ["C", 0.8352, 0.503, 0.0125], ["C", 0.0012, 0.8343, 0.0136], ["C", 0.0005, 0.3344, 0.0139], ["Si", 0.1662, 0.6672, 0.0544], ["Si", 0.3345, 0.0006, 0.0547], ["Si", 0.1676, 0.1666, 0.0553], ["Si", 0.3332, 0.5, 0.0553], ["Si", 0.4997, 0.8327, 0.055], ["Si", 0.5, 0.3332, 0.0552], ["Si", 0.6666, 0.6666, 0.0551], ["Si", 0.8334, 0.0008, 0.0555], ["Si", 0.6671, 0.167, 0.0546], ["Si", 0.8339, 0.5008, 0.0544], ["Si", 0.0002, 0.8328, 0.055], ["Si", 0.9996, 0.3335, 0.0551], ["C", 0.1667, 0.5, 0.0688], ["C", 0.3333, 0.8333, 0.0688], ["C", 0.1667, 1.0, 0.0688], ["C", 0.3333, 0.3333, 0.0688], ["C", 0.5, 0.6667, 0.0688], ["C", 0.5, 0.1667, 0.0688], ["C", 0.6667, 0.5, 0.0688], ["C", 0.8333, 0.8333, 0.0688], ["C", 0.6667, 1.0, 0.0688], ["C", 0.8333, 0.3333, 0.0688], ["C", 0.0, 0.6667, 0.0688], ["C", 0.0, 0.1667, 0.0688], ["Si", 0.1667, 0.5, 0.1103], ["Si", 0.3333, 0.8333, 0.1103], ["Si", 0.1667, 1.0, 0.1103], ["Si", 0.3333, 0.3333, 0.1103], ["Si", 0.5, 0.6667, 0.1103], ["Si", 0.5, 0.1667, 0.1103], ["Si", 0.6667, 0.5, 0.1103], ["Si", 0.8333, 0.8333, 0.1103], ["Si", 0.6667, 1.0, 0.1103], ["Si", 0.8333, 0.3333, 0.1103], ["Si", 0.0, 0.6667, 0.1103], ["Si", 0.0, 0.1667, 0.1103], ["C", 0.1667, 0.6667, 0.1241], ["C", 0.3333, 0.0, 0.1241], ["C", 0.1667, 0.1667, 0.1241], ["C", 0.3333, 0.5, 0.1241], ["C", 0.5, 0.8333, 0.1241], ["C", 0.5, 0.3333, 0.1241], ["C", 0.6667, 0.6667, 0.1241], ["C", 0.8333, 0.0, 0.1241], ["C", 0.6667, 0.1667, 0.1241], ["C", 0.8333, 0.5, 0.1241], ["C", 0.0, 0.8333, 0.1241], ["C", 0.0, 0.3333, 0.1241], ["Si", 0.1667, 0.6667, 0.1655], ["Si", 0.3333, 0.0, 0.1655], ["Si", 0.1667, 0.1667, 0.1655], ["Si", 0.3333, 0.5, 0.1655], ["Si", 0.5, 0.8333, 0.1655], ["Si", 0.5, 0.3333, 0.1655], ["Si", 0.6667, 0.6667, 0.1655], ["Si", 0.8333, 0.0, 0.1655], ["Si", 0.6667, 0.1667, 0.1655], ["Si", 0.8333, 0.5, 0.1655], ["Si", 0.0, 0.8333, 0.1655], ["Si", 0.0, 0.3333, 0.1655], ["C", 1.0, 0.5, 0.1791], ["C", 0.1667, 0.8333, 0.1791], ["C", 0.0, 0.0, 0.1791], ["C", 0.1667, 0.3333, 0.1791], ["C", 0.3333, 0.6667, 0.1791], ["C", 0.3333, 0.1667, 0.1791], ["C", 0.5, 0.5, 0.1791], ["C", 0.6667, 0.8333, 0.1791], ["C", 0.5, 1.0, 0.1791], ["C", 0.6667, 0.3333, 0.1791], ["C", 0.8333, 0.6667, 0.1791], ["C", 0.8333, 0.1667, 0.1791], ["Si", 1.0, 0.5, 0.2206], ["Si", 0.1667, 0.8333, 0.2206], ["Si", 0.0, 0.0, 0.2206], ["Si", 0.1667, 0.3333, 0.2206], ["Si", 0.3333, 0.6667, 0.2206], ["Si", 0.3333, 0.1667, 0.2206], ["Si", 0.5, 0.5, 0.2206], ["Si", 0.6667, 0.8333, 0.2206], ["Si", 0.5, 1.0, 0.2206], ["Si", 0.6667, 0.3333, 0.2206], ["Si", 0.8333, 0.6667, 0.2206], ["Si", 0.8333, 0.1667, 0.2206], ["C", 0.1667, 0.6667, 0.2344], ["C", 0.3333, 0.0, 0.2344], ["C", 0.1667, 0.1667, 0.2344], ["C", 0.3333, 0.5, 0.2344], ["C", 0.5, 0.8333, 0.2344], ["C", 0.5, 0.3333, 0.2344], ["C", 0.6667, 0.6667, 0.2344], ["C", 0.8333, 0.0, 0.2344], ["C", 0.6667, 0.1667, 0.2344], ["C", 0.8333, 0.5, 0.2344], ["C", 0.0, 0.8333, 0.2344], ["C", 0.0, 0.3333, 0.2344], ["H", 0.1667, 0.6667, 0.2579], ["H", 0.3333, 0.0, 0.2579], ["H", 0.1667, 0.1667, 0.2579], ["H", 0.3333, 0.5, 0.2579], ["H", 0.5, 0.8333, 0.2579], ["H", 0.5, 0.3333, 0.2579], ["H", 0.6667, 0.6667, 0.2579], ["H", 0.8333, 0.0, 0.2579], ["H", 0.6667, 0.1667, 0.2579], ["H", 0.8333, 0.5, 0.2579], ["H", 0.0, 0.8333, 0.2579], ["H", 0.0, 0.3333, 0.2579], ["Ga", 0.3313, 0.9896, 0.6595], ["O", 0.1797, 0.4325, 0.9174], ["O", 0.1767, 0.012, 0.68], ["Ga", 0.6796, 0.999, 0.9432], ["O", 0.9231, 0.0014, 0.7429], ["O", 0.3968, 0.5309, 0.7467], ["O", 0.3513, 0.2979, 0.7938], ["O", 0.4819, 0.9841, 0.6359], ["O", 0.6241, 0.1913, 0.8569], ["Ga", 0.1671, 0.6653, 0.6605], ["O", 0.1587, 0.1274, 0.913], ["O", 0.5278, 0.6554, 0.8007], ["Ga", 0.5491, 0.4453, 0.8816], ["Ga", 0.5502, 0.824, 0.8228], ["Ga", 0.7934, 0.2809, 0.7556], ["Ga", 0.6238, 0.7821, 0.892], ["O", 0.8345, 0.1259, 0.8529], ["O", 0.4748, 0.4813, 0.6371], ["O", 0.7624, 0.8369, 0.8274], ["Ga", 0.7467, 0.6691, 0.8421], ["Ga", 0.3388, 0.3434, 0.7556], ["Sr", 0.0455, 0.6009, 0.7324], ["Ga", 0.9834, 0.3307, 0.6635], ["O", 0.632, 0.9979, 0.8025], ["O", 0.346, 0.0631, 0.8238], ["O", 0.6589, 0.3443, 0.964], ["Ga", 0.5014, 0.8393, 0.6622], ["O", 0.2745, 0.0104, 0.7363], ["O", 0.1782, 0.8287, 0.6356], ["O", 0.8295, 0.6828, 0.9629], ["O", 0.3735, 0.2705, 0.8676], ["O", 0.3011, 0.7159, 0.7488], ["O", 0.9977, 0.4938, 0.6359], ["Ga", 0.3701, 0.5429, 0.9392], ["O", 0.9994, 0.0011, 0.9657], ["O", 0.1686, 0.3291, 0.6365], ["O", 0.8001, 0.4487, 0.7447], ["Sr", 0.8848, 0.56, 0.9225], ["O", 0.9096, 0.3247, 0.905], ["Ga", 0.113, 0.9697, 0.8889], ["O", 0.3569, 0.7827, 0.8106], ["O", 0.4888, 0.4914, 0.9649], ["O", 0.9976, 0.016, 0.6366], ["O", 0.1836, 0.8668, 0.9632], ["O", 0.8431, 0.1674, 0.9626], ["O", 0.7852, 0.3014, 0.7971], ["O", 0.608, 0.8161, 0.7374], ["Ga", 0.9109, 0.01, 0.8389], ["O", 0.1572, 0.4938, 0.6793], ["Ga", 0.2075, 0.1073, 0.8116], ["Ga", 0.09, 0.3352, 0.8288], ["Ga", 0.8222, 0.5016, 0.6618], ["O", 0.9905, 0.4243, 0.8411], ["Sr", 0.4263, 0.9856, 0.7729], ["O", 0.8805, 0.6215, 0.8308], ["O", 0.6614, 0.471, 0.6857], ["O", 0.4187, 0.4233, 0.914], ["Ga", 0.2454, 0.3043, 0.895], ["O", 0.3208, 0.649, 0.9645], ["O", 0.3305, 0.1582, 0.6353], ["O", 0.4775, 0.1587, 0.683], ["Ga", 0.0152, 0.3369, 0.9439], ["Ga", 0.9109, 0.4886, 0.8124], ["O", 0.2887, 0.9721, 0.8834], ["O", 0.342, 0.1764, 0.9627], ["Ga", 0.5166, 0.3496, 0.9421], ["O", 0.4766, 0.3188, 0.7352], ["O", 0.6997, 0.6543, 0.8829], ["Ga", 0.0062, 0.1826, 0.7263], ["Ga", 0.8229, 0.9977, 0.6613], ["Ga", 0.0031, 0.8318, 0.6863], ["Ga", 0.4155, 0.4659, 0.8166], ["O", 0.7069, 0.6422, 0.743], ["O", 0.6893, 0.8501, 0.9655], ["O", 0.6279, 0.3734, 0.9077], ["O", 0.188, 0.2041, 0.7343], ["O", 0.9711, 0.315, 0.7422], ["O", 0.9798, 0.8034, 0.7265], ["Ga", 0.5767, 0.6688, 0.7635], ["Ga", 0.1587, 0.1627, 0.6596], ["O", 0.8253, 0.3337, 0.6816], ["O", 0.0572, 0.1588, 0.8156], ["O", 0.1111, 0.6437, 0.8882], ["O", 0.0465, 0.9634, 0.8524], ["O", 0.3286, 0.3137, 0.6802], ["Sr", 0.1591, 0.7865, 0.84], ["Ga", 0.715, 0.1541, 0.8256], ["O", 0.457, 0.6643, 0.685], ["O", 0.3294, 0.6591, 0.6357], ["O", 0.7823, 0.9218, 0.914], ["O", 0.855, 0.1703, 0.6367], ["Ga", 0.7467, 0.1756, 0.8866], ["O", 0.1582, 0.3246, 0.9656], ["Ga", 0.6611, 0.4648, 0.7264], ["O", 0.614, 0.04, 0.9096], ["Ga", 0.4174, 0.6917, 0.7228], ["O", 0.0023, 0.6568, 0.6803], ["O", 0.3286, 0.8288, 0.6801], ["O", 0.6632, 0.9985, 0.6818], ["Ga", 0.3284, 0.4945, 0.6631], ["O", 0.5309, 0.8084, 0.8615], ["O", 0.2454, 0.469, 0.8063], ["Ga", 0.251, 0.6283, 0.7872], ["Ga", 0.1631, 0.0198, 0.9466], ["Sr", 0.3356, 0.8272, 0.922], ["O", 0.639, 0.1407, 0.7353], ["O", 0.8355, 0.6501, 0.6369], ["Ga", 0.5055, 0.3413, 0.6607], ["O", 0.5649, 0.495, 0.84], ["O", 0.9932, 0.4822, 0.9626], ["O", 0.1132, 0.9502, 0.7881], ["O", 0.4762, 0.7072, 0.9177], ["Ga", 0.8512, 0.8466, 0.9423], ["Ga", 0.3389, 0.163, 0.7118], ["Ga", 0.6581, 0.1615, 0.6955], ["O", 0.1787, 0.3707, 0.8648], ["Ga", 0.0838, 0.4648, 0.8836], ["O", 0.8419, 0.86, 0.6848], ["Ga", 0.422, 0.1281, 0.8607], ["Ga", 0.7927, 0.8294, 0.7247], ["O", 0.6607, 0.8517, 0.6367], ["Ga", 0.0907, 0.9686, 0.7498], ["O", 0.6574, 0.3475, 0.6361], ["O", 0.0121, 0.8505, 0.9195], ["O", 0.5169, 0.9872, 0.9637], ["O", 0.0627, 0.59, 0.787], ["O", 0.9992, 0.1731, 0.6835]]}, "definitions": "The barrier for holes is the channel's valence edge less the insulator's, and that for electrons is the insulator's conduction edge less the channel's. By our own rule, the glass's valence edge passes over one filled level for every 20 anions, which in oxides usually puts it 0.2 to 0.7 eV under the highest, and with nitrogen can put it further. Its conduction edge passes over up to as many empty levels that are spread over fewer than ten atoms.", "run_times": ["r²SCAN and HSE06 on the channel's crystal (8 atoms): 8 s on 16 vCPUs (Intel Xeon).", "melt, quench and vibrations of the glass with PET-MAD, 6 runs (120 atoms): 3,302 to 3,759 s each on 4 vCPUs (AMD EPYC).", "r²SCAN relaxation of the glass in the DFT code, 6 runs (120 atoms): 122 to 417 s each on 16 vCPUs (AMD EPYC, Intel Xeon).", "levels of the glass in the DFT code, once with HSE06 and twice with dielectric-dependent PBE0, 6 runs (120 atoms): 398 to 7,417 s each on 16 vCPUs (AMD EPYC, Intel Xeon).", "melt and quench of the insulator on the channel with PET-MAD, 10 runs (295 atoms): 1,034 to 2,156 s each on 16 vCPUs (AMD EPYC, Intel Xeon).", "r²SCAN relaxation of the stack in the DFT code, 10 runs (391 atoms): 227 to 566 s each on 16 vCPUs (AMD EPYC, Intel Xeon)."]}